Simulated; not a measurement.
{"title": "The residual resistivity of RhAl (CsCl type) with O between the sites, 6.1 for each 100 of all its sites", "composition, at.%": {"Rh": 47.1, "Al": 47.1, "O": 5.8}, "the perfect crystal": "RhAl (CsCl type), Pm-3m (221)", "series": ["The residual resistivity of RhAl (CsCl type) with O between the sites", "The residual resistivity of RhAl (CsCl type) with defects, about 6 for each 100 of all the crystal's sites", "The residual resistivity of conductors with O between the sites, about 6 for each 100 of all the crystal's sites"], "method": "The Kubo–Greenwood formula, summed by our own script on the levels and velocities of plane-wave PAW DFT in VASP 6.6.1, in r²SCAN, PBEsol and LDA, all on structures that PBEsol relaxed at 520 eV on 2×2×2 k-points. Each method has one self-consistent run on each cell, on 8 other inequivalent k-points, at 400 eV, with a Gaussian smearing of 0.1 eV and the PBE PAW datasets O, Al and Rh. The runs have no spin, and no moments were tried. A periodic cell conducts perfectly by itself, so each one's conductivity, as a mean over directions, was summed with an added scattering rate η of 0.1 to 0.5 eV (a Lorentzian's half width), and fitted to 1/(ρ + aη) + cη. The result is the cells' mean ρ, and the extrapolation is our own. The atoms are at rest, so it leaves out phonons, as well as grain boundaries, surfaces, spin–orbit coupling and localisation beyond the cell.", "structures found by": "Three supercells of different shapes each had 106 Rh and 106 Al sites. In each, 13 O atoms were put at random, but at least 2.45 Å apart, on images of one place. That place is the lowest that the learned potential PET-MAD found for a lone one, by relaxing it from 4 holes and points between neighbours. Each cell was shaken and relaxed on PET-MAD, and PBEsol then relaxed its atoms and its cell. The disorder is frozen in, and wasn't annealed. We didn't calculate whether the crystal would hold so much, or would hold it in this form, so a real film may instead have other defects, clusters or a second phase.", "our tests": "We compared about 680 of our results with about 3 defects for each 100 sites, in PBEsol, with the dilute limit by another method and program, which they needn't match exactly. In hosts with ample carriers, about 530 defects with no spin gave a median of 0.99 times that limit, with four fifths between 0.78 and 1.22 times, and all between 0.3 and 2.5. Another 70 weak scatterers, whose limit is under 5 µΩ·cm, gave 0.8 to 2.3 times, and 34 that were run with spin 0.2 to 1.9. In semimetals and other hosts with few carriers, 46 gave 0.1 to 3.3 times. That leaves out the cases that we call unresolved and ten whose guests lay in another place, and no larger amount was compared. The functionals share these errors, so their spread is no bound on them.", "lab check": "This method narrowly passed its lab check on crystals. r²SCAN (or PBEsol, for three with moments) was off by a factor of 1.32 on average, where our limit for passing is 1.35, against the measured residual resistivities of 21 crystals with 2 to 26% of vacancies or solutes. It gave 0.6 to 1.3 times the measured value, but 3.5 times for one nitride whose perfect crystal is unstable. It put in the right order all ten pairs that differ only in amount, and whose measured values differ by over 20%. None had interstitials or exchanged atoms, and none was of NiAl, TiN, Ru, Mo, Rh or Ir.", "results": {"r²SCAN": {"the residual resistivity, in µΩ·cm": 191, "the same from each cell alone, µΩ·cm": [190, 199, 184], "the same from η of 0.2 to 0.6 eV, µΩ·cm": 203, "the same for the perfect crystal, which should give zero, µΩ·cm": 0.7, "states at the Fermi level, per eV and atom": 0.23, "the perfect crystal's states there": 0.23}, "PBEsol": {"the residual resistivity, in µΩ·cm": 185, "the same from each cell alone, µΩ·cm": [187, 195, 173], "the same from η of 0.2 to 0.6 eV, µΩ·cm": 196, "the same for the perfect crystal, which should give zero, µΩ·cm": 0.7, "states at the Fermi level, per eV and atom": 0.25, "the perfect crystal's states there": 0.25}, "LDA": {"the residual resistivity, in µΩ·cm": 183, "the same from each cell alone, µΩ·cm": [186, 194, 171], "the same from η of 0.2 to 0.6 eV, µΩ·cm": 194, "the same for the perfect crystal, which should give zero, µΩ·cm": 0.7, "states at the Fermi level, per eV and atom": 0.25, "the perfect crystal's states there": 0.25}}, "the methods' range, as % of their mean": 4, "the resistivity over the number of defects for each 100 of all the sites, µΩ·cm": {"r²SCAN": 31, "PBEsol": 30, "LDA": 30}, "the relaxed cells, in PBEsol": {"density, g/cm³": 7.92, "the perfect crystal's density, g/cm³": 8.22, "swelling over the perfect crystal with as many sites, % by volume (unsure by 0.5 points or more)": 5.4, "a guest's mean number of host atoms within 1.25 times its distance from the second nearest": {"Al": 2.1, "Rh": 1.9}, "the largest principal strain of any cell against the perfect crystal, at equal volumes, % (unsure by up to 2 points)": 1.7, "rms move of the atoms from their sites, Å": 0.18, "shortest and typical distance from an atom of the first element to the nearest of the second, Å": {"O–O": [2.37, 3.63], "O–Al": [1.75, 1.8], "O–Rh": [2.02, 2.07], "Al–Al": [2.76, 2.91], "Al–Rh": [2.32, 2.48], "Rh–Rh": [2.67, 2.92]}}, "the first cell": {"vectors, Å": [[-0.002, -11.951, 6.147], [2.984, -5.975, -12.295], [15.043, 3.002, 3.098]], "atoms, Å": [["O", 6.6, -5.99, -4.65], ["O", 4.37, -11.92, -8.16], ["O", 1.64, -3.04, -0.91], ["O", 3.99, -3.04, -1.58], ["O", 6.07, -10.36, -5.37], ["O", 16.55, -5.89, -0.77], ["O", 9.74, -2.97, -7.64], ["O", 12.08, -11.26, 4.61], ["O", 8.29, -8.99, 1.56], ["O", 14.15, -2.98, -1.61], ["O", 2.96, -7.02, 1.65], ["O", 17.0, -8.93, -4.52], ["O", 2.98, -4.64, 0.96], ["Al", 4.58, -10.19, -7.68], ["Al", 4.5, -16.42, -4.65], ["Al", 4.53, -13.48, -4.53], ["Al", 4.51, -13.45, -1.52], ["Al", 4.5, -10.47, -4.5], ["Al", 4.57, -10.49, -1.48], ["Al", 4.48, -10.45, 1.55], ["Al", 4.49, -10.47, 4.63], ["Al", 4.44, -7.37, -7.81], ["Al", 4.55, -7.43, -4.62], ["Al", 4.62, -7.56, -1.45], ["Al", 4.68, -7.52, 1.65], ["Al", 4.58, -7.56, 4.69], ["Al", 4.45, -4.38, -7.78], ["Al", 4.53, -4.48, -4.72], ["Al", 4.55, -4.7, -1.44], ["Al", 4.64, -4.46, 1.74], ["Al", 7.59, -10.3, -7.55], ["Al", 4.53, -13.45, 1.49], ["Al", 4.57, -1.35, -1.48], ["Al", 4.67, -1.35, 1.69], ["Al", 7.5, -16.43, -4.67], ["Al", 7.54, -13.47, -4.58], ["Al", 7.52, -13.44, -1.49], ["Al", 7.64, -10.44, -4.49], ["Al", 7.53, -10.48, -1.53], ["Al", 7.46, -10.59, 1.58], ["Al", 7.53, -10.5, 4.67], ["Al", 7.61, -7.34, -7.74], ["Al", 7.61, -7.51, -4.54], ["Al", 7.56, -7.47, -1.43], ["Al", 7.52, -7.36, 1.63], ["Al", 7.53, -7.45, 4.7], ["Al", 10.55, -13.4, -4.63], ["Al", 7.58, -4.37, -7.73], ["Al", 7.51, -4.42, -4.48], ["Al", 7.51, -4.42, -1.39], ["Al", 7.57, -4.49, 1.63], ["Al", 10.54, -10.45, -7.61], ["Al", 7.47, -13.43, 1.63], ["Al", 7.5, -1.51, -1.48], ["Al", 7.56, -1.47, 1.61], ["Al", 10.53, -7.43, -7.63], ["Al", 7.6, 1.48, 1.52], ["Al", 10.59, -13.34, -1.55], ["Al", 10.54, -10.44, -4.61], ["Al", 10.57, -10.47, -1.61], ["Al", 10.49, -10.42, 1.48], ["Al", 10.47, -10.44, 4.74], ["Al", 10.51, -7.4, -4.59], ["Al", 10.57, -7.42, -1.57], ["Al", 10.51, -7.48, 1.57], ["Al", 10.59, -7.48, 4.7], ["Al", 13.55, -13.42, -4.57], ["Al", 10.62, -4.55, -7.63], ["Al", 10.51, -4.49, -4.54], ["Al", 10.52, -4.45, -1.48], ["Al", 10.48, -4.49, 1.6], ["Al", 10.51, -4.48, 4.66], ["Al", 10.49, -1.49, -4.61], ["Al", 10.51, -1.53, -1.48], ["Al", 10.48, -1.52, 1.65], ["Al", 13.49, -7.45, -7.64], ["Al", 10.52, 1.52, 1.63], ["Al", 13.52, -13.45, -1.55], ["Al", 13.54, -10.41, -4.6], ["Al", 13.52, -10.42, -1.53], ["Al", 13.55, -10.41, 1.48], ["Al", 13.65, -10.37, 4.6], ["Al", 13.54, -7.46, -4.6], ["Al", 13.5, -7.46, -1.54], ["Al", 13.45, -7.5, 1.59], ["Al", 13.49, -7.5, 4.64], ["Al", 13.56, -7.48, 7.73], ["Al", 13.52, -4.43, -7.67], ["Al", 13.5, -4.46, -4.64], ["Al", 13.38, -4.6, -1.51], ["Al", 13.41, -4.49, 1.64], ["Al", 13.45, -4.53, 4.58], ["Al", 16.47, -10.62, -4.58], ["Al", 13.54, -1.48, -4.73], ["Al", 13.38, -1.34, -1.55], ["Al", 13.5, -1.53, 1.63], ["Al", 13.42, -1.48, 4.59], ["Al", 13.55, 1.52, 1.57], ["Al", 16.5, -4.46, -7.68], ["Al", 16.52, -13.42, -1.55], ["Al", 16.51, -10.42, -1.48], ["Al", 16.53, -10.43, 1.54], ["Al", 1.46, -13.48, 1.48], ["Al", 16.49, -7.23, -4.58], ["Al", 16.49, -7.51, -1.55], ["Al", 1.48, -10.5, -1.54], ["Al", 1.51, -10.47, 1.54], ["Al", 1.51, -10.49, 4.63], ["Al", 16.58, -4.45, -4.67], ["Al", 16.53, -4.33, -1.67], ["Al", 1.41, -7.62, -1.61], ["Al", 1.28, -7.58, 1.48], ["Al", 4.52, -13.62, -7.59], ["Al", 16.56, -1.44, -4.68], ["Al", 1.44, -4.48, -4.7], ["Al", 1.5, -4.66, -1.7], ["Al", 1.3, -4.44, 1.54], ["Al", 1.51, -1.4, -1.62], ["Al", 4.48, -7.41, -10.72], ["Rh", 14.86, -2.99, 5.85], ["Rh", 0.01, -0.02, -0.02], ["Rh", 2.97, -14.94, -6.12], ["Rh", 2.98, -14.92, -3.12], ["Rh", 3.06, -11.96, -5.79], ["Rh", 3.03, -11.94, -2.96], ["Rh", 3.0, -11.99, 0.02], ["Rh", 3.01, -12.01, 3.03], ["Rh", 2.96, -8.94, -9.28], ["Rh", 3.08, -8.92, -6.24], ["Rh", 3.39, -8.95, -3.01], ["Rh", 2.92, -9.1, -0.09], ["Rh", 2.97, -9.08, 3.17], ["Rh", 2.99, -5.93, -9.3], ["Rh", 3.02, -5.94, -6.2], ["Rh", 3.05, -5.99, -3.22], ["Rh", 2.94, -6.23, -0.33], ["Rh", 3.37, -5.87, 3.48], ["Rh", 2.96, -2.98, -6.26], ["Rh", 2.98, -3.02, -3.43], ["Rh", 3.26, -2.67, 0.4], ["Rh", 3.03, 0.02, -0.02], ["Rh", 6.0, -15.03, -6.12], ["Rh", 6.02, -14.92, -3.07], ["Rh", 6.11, -12.29, -6.03], ["Rh", 6.05, -12.0, -2.96], ["Rh", 6.02, -11.94, 0.05], ["Rh", 6.0, -11.96, 3.12], ["Rh", 6.07, -8.8, -9.14], ["Rh", 6.04, -8.52, -6.29], ["Rh", 6.16, -8.9, -2.92], ["Rh", 5.96, -9.0, 0.08], ["Rh", 5.99, -9.01, 3.19], ["Rh", 6.06, -8.99, 6.11], ["Rh", 6.01, -5.87, -9.33], ["Rh", 5.96, -5.82, -6.59], ["Rh", 6.07, -5.98, -2.68], ["Rh", 6.03, -5.99, 0.16], ["Rh", 6.12, -5.97, 3.17], ["Rh", 6.0, -2.95, -6.19], ["Rh", 6.03, -2.99, -3.12], ["Rh", 6.11, -2.97, 0.23], ["Rh", 6.11, -2.94, 3.19], ["Rh", 6.07, 0.01, 0.03], ["Rh", 9.0, -14.95, -3.41], ["Rh", 9.05, -11.92, -6.1], ["Rh", 9.04, -11.98, -3.06], ["Rh", 9.01, -11.96, 0.01], ["Rh", 9.05, -11.94, 3.12], ["Rh", 9.04, -8.89, -6.11], ["Rh", 9.09, -8.95, -3.12], ["Rh", 9.15, -8.98, -0.33], ["Rh", 9.08, -8.96, 3.47], ["Rh", 9.07, -8.95, 6.26], ["Rh", 9.07, -5.88, -9.21], ["Rh", 9.07, -5.91, -6.17], ["Rh", 9.05, -5.94, -2.95], ["Rh", 9.03, -5.99, 0.07], ["Rh", 9.06, -5.99, 3.16], ["Rh", 8.93, -2.98, -5.74], ["Rh", 8.98, -2.98, -2.92], ["Rh", 9.02, -2.98, 0.09], ["Rh", 9.02, -2.98, 3.15], ["Rh", 9.05, -0.02, 0.05], ["Rh", 12.07, -14.91, -3.11], ["Rh", 12.06, -11.93, -6.1], ["Rh", 12.05, -11.92, -3.1], ["Rh", 12.04, -11.94, -0.11], ["Rh", 12.03, -11.97, 2.68], ["Rh", 12.0, -8.93, -6.11], ["Rh", 12.01, -8.94, -3.1], ["Rh", 12.04, -8.96, -0.02], ["Rh", 12.01, -8.94, 3.01], ["Rh", 12.05, -8.92, 6.28], ["Rh", 12.01, -5.96, -9.17], ["Rh", 12.05, -5.96, -6.11], ["Rh", 12.02, -5.96, -3.08], ["Rh", 11.91, -5.98, 0.06], ["Rh", 11.98, -5.98, 3.13], ["Rh", 12.03, -5.97, 6.19], ["Rh", 12.09, -2.98, -6.12], ["Rh", 11.93, -2.96, -3.13], ["Rh", 11.94, -2.98, 0.12], ["Rh", 11.96, -3.01, 3.12], ["Rh", 11.99, -0.05, 0.4], ["Rh", 11.95, 0.01, 3.19], ["Rh", 15.05, -14.91, -3.05], ["Rh", 15.01, -11.93, -3.05], ["Rh", 15.03, -11.92, -0.04], ["Rh", 14.99, -11.96, 2.99], ["Rh", 14.91, -8.96, -6.22], ["Rh", 14.93, -8.94, -2.97], ["Rh", 15.04, -8.92, 0.04], ["Rh", 15.03, -8.96, 3.09], ["Rh", 15.05, -8.96, 6.16], ["Rh", 15.0, -5.95, -6.16], ["Rh", 14.97, -5.91, -3.17], ["Rh", 14.67, -5.98, 0.15], ["Rh", 14.97, -6.04, 3.12], ["Rh", 15.01, -5.99, 6.19], ["Rh", 15.08, -2.96, -6.24], ["Rh", 15.1, -2.95, -3.45], ["Rh", 14.97, -3.05, 0.28], ["Rh", 15.01, -3.02, 3.06], ["Rh", 14.92, -0.04, -0.06], ["Rh", 14.79, 0.0, 3.13]]}, "run_times": ["relaxations with the learned potential PET-MAD, and not DFT, 5 runs (55 to 225 atoms): 31 to 103 s each on 4 vCPUs (AMD EPYC).", "PBEsol relaxation, in VASP, 11 runs (212 to 225 atoms): 560 to 9,628 s each on 32 vCPUs (AMD EPYC, Intel Xeon).", "r²SCAN single point with optical matrix elements, in VASP, 6 runs (212 to 225 atoms): 1,160 to 4,088 s each on 32 vCPUs (AMD EPYC, Intel Xeon).", "PBEsol single point with optical matrix elements, in VASP, 6 runs (212 to 225 atoms): 842 to 4,065 s each on 32 vCPUs (AMD EPYC, Intel Xeon).", "LDA single point with optical matrix elements, in VASP, 6 runs (212 to 225 atoms): 1,152 to 2,141 s each on 32 vCPUs (AMD EPYC, Intel Xeon)."]}